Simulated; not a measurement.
{"formula": "Rb4Ac3PuO8", "space_group": "R-3m", "property": "electric field gradients and quadrupole couplings", "method": {"name": "r²SCAN+U (U = 1 eV on Pu)", "program": "dft", "known_error": "In our tests on 74 crystals, none a known magnet or with a U, 83 quadrupole couplings lay typically 10% from the measured ones, but small ones can be far off, and in four salts with nearly degenerate d orbitals Fe's Mössbauer splittings were mostly 1.6 to 3 times too large."}, "notes": ["The gradients are for atoms at rest. Vzz is the tensor's principal value of largest size. A coupling is the size of eQVzz/h, for the isotope's tabulated quadrupole moment Q (Stone, IAEA, INDC(NDS)-0833, 2021). A site's number counts its element's sites in the structure's order.", "Spin–orbit coupling is left out, which can move the gradients at and beside Pu. In our tests it moved some heavy elements' by next to nothing, and Bi's in Bi₂Se₃ by over half.", "We haven't compared a gradient at Ac with measurement, so the known error doesn't cover it.", "The remaining notes are on the crystal's structure and ground state.", "With spin–orbit coupling a gap in r²SCAN+U is usually too narrow, so it needn't be nearer the real one than the gap without.", "r²SCAN+U can choose the wrong magnetic order, or give one to a crystal that really has none."], "caution": "The crystal's structure or ground state is in some doubt; see the notes after the results.", "structure": {"cell": {"a": 7.631, "c": 19.693}, "sites": [["Rb", "3a", 0, 0, 0], ["Rb", "9e", 0.5, 0, 0], ["Ac", "9d", 0.5, 0, 0.5], ["Pu", "3b", 0, 0, 0.5], ["O", "6c", 0, 0, 0.2294], ["O", "18h", 0.1607, 0.8393, 0.5613]], "relaxed_in": "r²SCAN+U (U = 1 eV on Pu)", "starting_structure": "a calculated one from the Alexandria database"}, "values": {"sites": {"Rb1": {"Vzz_1e21_V_per_m2": -4.93, "asymmetry": 0.03, "Vzz_axis": "along c", "isotope": "87Rb", "quadrupole_coupling_size_MHz": 15.9, "highest_NQR_line_MHz": 7.96}, "Rb2": {"Vzz_1e21_V_per_m2": -7.7, "asymmetry": 0.26, "isotope": "87Rb", "quadrupole_coupling_size_MHz": 24.9, "highest_NQR_line_MHz": 12.6}, "Ac": {"Vzz_1e21_V_per_m2": 48.6, "asymmetry": 0.27}, "Pu": {"Vzz_1e21_V_per_m2": null}, "O1": {"Vzz_1e21_V_per_m2": 1.46, "asymmetry": 0.04, "isotope": "17O", "quadrupole_coupling_size_MHz": 0.904, "highest_NQR_line_MHz": 0.271}, "O2": {"Vzz_1e21_V_per_m2": 1.69, "asymmetry": 0.56, "isotope": "17O", "quadrupole_coupling_size_MHz": 1.05, "highest_NQR_line_MHz": 0.297}}}, "ground_state": {"method": "r²SCAN+U", "program": "dft", "energy_above_hull_meV_per_atom": 8, "magnetic_order": "antiferromagnetic"}, "notes_on_the_results": {"notes": ["In 10²¹ V/m², Vzz comes out as +34.7 (asymmetry 0.22) at Pu. That isn't given as a value, since the f shell may be partly filled, and this calculation can't be relied on for which of its orbitals are filled.", "The gradients are those of the magnetic state, whose order, uneven filling of the orbitals or slight distortion can give a site a gradient or an asymmetry that the structure's symmetry forbids. Where it makes a site's atoms differ, the largest is given. Vzz runs from +1.60 to +1.69 at O2. An NQR line leaves out the hyperfine field of that order, which would split it.", "The remaining notes are on the crystal's structure and ground state.", "The ground state's moments on plutonium are the spins alone, without the orbital moments that spin–orbit coupling brings. The real moments on plutonium, and their order, may be quite different, or they may vanish.", "An order of the f orbitals shifts atoms by up to 0.01 Å, which is averaged out in the structure that is given.", "The electrons with a U may settle in several states, and this is the lowest that a search found in this cell.", "The ground state's band edges weren't searched for again with spin–orbit coupling, so its gap with that may be too wide."]}, "run_times": {"this_property": ["r²SCAN+U single point with electric field gradients (32 atoms, 64 k-points, spin-polarised): 2.0 min on 16 vCPUs (Intel Xeon)."]}}